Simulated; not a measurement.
{"formula": "TiPtGa", "space_group": "P6_3/mmc", "property": "relaxed structure and formation energy", "method": {"name": "r²SCAN", "program": "dft", "known_error": "On alloys and other crystals with few anions or none in our tests, it missed measured formation enthalpies by 0.05 eV per atom and volumes by 1.5% on average."}, "notes": ["A learned potential took the relaxation's first steps, and DFT finished it. No distortion of lower symmetry was looked for, except any that an order of spins or orbitals brings, so the crystal may be unstable against one.", "The values with spin–orbit coupling rest on a further run, with no atom moved and the spins started along c. All the others leave it out.", "The hull is built from a list of measured and predicted phases of these elements, in the same method. Most of those were relaxed by a learned potential and then loosely by DFT, which in a few left the potential's cell as it was.", "In our tests the cohesive energies of 22 transition metals missed by 0.4 eV per atom on average, and a compound carries its elements' errors in proportion.", "The states at the Fermi level are averaged over about 0.1 eV.", "The formation energy is relative to ω-Ti (lower in r²SCAN than its usual form), fcc Pt and α-Ga.", "A real form can lie above another if it is made at high pressure or temperature. DFT can also misrank two forms, as r²SCAN puts rutile above anatase, and hcp Co above bcc."], "caution": "Some of these results are doubtful; see the notes after them.", "structure": {"cell": {"a": 4.367, "c": 5.549}, "sites": [["Ti", "2a", 0, 0, 0], ["Pt", "2c", "1/3", "2/3", 0.25], ["Ga", "2d", "1/3", "2/3", 0.75]], "relaxed_in": "r²SCAN", "before_relaxation": {"source": "a calculated one from the Materials Project", "space_group": "P6_3/mmc", "cell": {"a": 4.385, "c": 5.48}, "sites": [["Ti", "2a", 0, 0, 0], ["Pt", "2c", "1/3", "2/3", 0.25], ["Ga", "2d", "1/3", "2/3", 0.75]]}}, "values": {"formation_energy_eV_per_atom": -0.892, "energy_above_hull_meV_per_atom": 17, "cohesive_energy_eV_per_atom": 5.29, "band_gap_eV": 0.0, "states_at_fermi_level_per_eV_per_atom": 0.43, "unenhanced_sommerfeld_coefficient_mJ_per_K2_per_mol_of_atoms": 1.02, "density_g_per_cm3": 11.33, "volume_Å3_per_atom": 15.27, "magnetic_order": "antiferromagnetic", "kind_of_order_is_decided_in_this_method": true, "net_moment_μB_per_formula_unit": 0.0, "formation_energy_with_spin_orbit_eV_per_atom": -0.883, "band_gap_with_spin_orbit_eV": 0.0, "states_at_fermi_level_with_spin_orbit_per_eV_per_atom": 0.44, "dimensions_of_bonding": 3, "is_polar": false, "nearest_neighbours_Å": {"Pt–Ga": 2.52, "Ti–Ti": 2.77}, "neighbours": {"Ti": "2 Ti at 2.77 Å, 6 Pt at 2.88 Å and 6 Ga at 2.88 Å", "Pt": "5 Ga (3 at 2.52 and 2 at 2.77 Å) and 6 Ti at 2.88 Å", "Ga": "5 Pt (3 at 2.52 and 2 at 2.77 Å) and 6 Ti at 2.88 Å"}, "shortest_distances_of_other_pairs_Å": {"Pt–Pt": 3.75, "Ga–Ga": 3.75}, "lowest_mixture_of_other_formulas": [{"formula": "Ti3Pt2Ga4", "space_group": "C2/m", "share_of_atoms": 0.6, "formation_energy_eV_per_atom": -0.753, "structure_is_from": "Alexandria"}, {"formula": "Pt2TiGa", "space_group": "P6_3/mmc", "share_of_atoms": 0.267, "formation_energy_eV_per_atom": -0.897, "structure_is_from": "Alexandria"}, {"formula": "TiPt", "space_group": "P2_1/m", "share_of_atoms": 0.133, "formation_energy_eV_per_atom": -1.005, "structure_is_by_analogy": true}], "energy_above_that_mixture_meV_per_atom": -67}, "notes_on_the_results": {"notes": ["The crystal lies 17 meV per atom above another structure of this formula, one built by analogy with a form of HfPtGa, in space group P-62c. That structure has a formation energy of −0.909 eV per atom and 15.8 Å³ per atom, and is listed with 18 atoms in its primitive cell. On its own mesh of k-points, that structure's gap is zero in r²SCAN.", "The relaxed crystal is itself among the listed phases, one from the Materials Project, and the Materials Project or the COD lists a sample in its space group.", "DFT often gives a metal weak moments that the real one lacks, so this one's may not be real.", "In its magnetic order, a distortion shifts atoms by up to 0.02 Å, which is averaged out in the structure that is given."]}, "run_times": {"relaxation_and_ground_state": ["r²SCAN single point, 19 runs: from 5 s (6 atoms, 567 k-points, light settings) to 64 s (6 atoms, 12×12×12 k-mesh, spin-polarised) on 4 vCPUs (AMD EPYC), summing to 8.8 min.", "r²SCAN single point, 7 runs (12 atoms, spin-polarised): from 11 s (350 k-points, light settings) to 72 s (864 k-points) on 16 vCPUs, summing to 4.4 min.", "r²SCAN relaxation, 5 runs: from 16 s (6 atoms, 12×12×12 k-mesh, 5 steps) to 72 s (12 atoms, 288 k-points, spin-polarised, 7 steps) on 16 vCPUs, summing to 3.0 min.", "r²SCAN relaxation (6 atoms, 567 k-points, 5 steps): 26 s on 4 vCPUs (AMD EPYC).", "r²SCAN single point with band energies (12 atoms, 864 k-points, bands at 120 k-points, spin-polarised): 84 s on 16 vCPUs (AMD EPYC).", "r²SCAN single point with density of states (12 atoms, 147 k-points, 1,176-point k-mesh for the density of states, spin-polarised): 38 s on 16 vCPUs (AMD EPYC).", "r²SCAN+SOC single point with density of states (12 atoms, 147 k-points, 1,176-point k-mesh for the density of states): 4.6 min on 16 vCPUs (AMD EPYC).", "Together these used 4.4 vCPU-hours."]}}